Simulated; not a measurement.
{"formula": "C12H20N14Ni", "space_group": "P-1", "property": "relaxed structure and formation energy", "method": {"name": "r²SCAN+rVV10", "program": "dft", "known_error": "On molecular and organic crystals with hydrogen in our tests, none with a Hubbard U, it put 14 formation energies 0.1 eV per atom below their measured enthalpies, and made volumes 5% too small, on average. Its competing phases and elements may have used any of our builds. Put on one zero, their energies agreed within 0.13 meV per atom in nine of ten, but about one magnetic run in fifty ended in another state."}, "notes": ["The hull is built from a list of measured and predicted phases of these elements, in the same method. Most of those were relaxed by a learned potential and then loosely by DFT, which in a few left the potential's cell as it was.", "In our tests the cohesive energies of 22 transition metals missed by 0.4 eV per atom on average, and a compound carries its elements' errors in proportion.", "The formation energy leaves out zero-point energy, which matters with so much hydrogen, and in our tests those of compounds rich in N–H bonds lay 0.06 to 0.19 eV per atom below their measured enthalpies.", "The cohesive energy is relative to free atoms, and not to free molecules.", "An organic compound can lie far above the hull and still keep, since its bonds change only over high barriers.", "The groups are judged by their atoms' distances, and leave out bonds to metals.", "A label such as C1 counts that element's sites, in the structure's order.", "Our list of phases has no other structure of this formula, so none was compared.", "r²SCAN makes azides too stable beside N₂. In our tests without dispersion, 11 metal azides all came out below their measured formation enthalpies (Gray and Waddington, 1956, Proc. R. Soc. Lond. A 235, 106), by 0.5 to 1.1 eV for each N₃ group. So an azide can seem stable though the real one would release energy by giving off N₂.", "Without a U, the gap in r²SCAN+rVV10 of a compound with moments on an open d shell can be several times too narrow.", "r²SCAN+rVV10 can choose the wrong magnetic order, or give one to a crystal that really has none."], "caution": "Some of these results are doubtful; see the notes after them.", "structure": {"cell": {"a": 7.137, "b": 7.692, "c": 8.059, "alpha": 97, "beta": 102.28, "gamma": 111.88}, "sites": [["Ni", "1a", 0, 0, 0], ["C", "2i", 0.0818, 0.6204, 0.851], ["C", "2i", 0.2731, 0.5715, 0.918], ["C", "2i", 0.3058, 0.8483, 0.0827], ["C", "2i", 0.3721, 0.2907, 0.3499], ["C", "2i", 0.3879, 0.0305, 0.2106], ["C", "2i", 0.4203, 0.7207, 0.5541], ["N", "2i", 0.0218, 0.7907, 0.4128], ["N", "2i", 0.0647, 0.1552, 0.694], ["N", "2i", 0.1195, 0.7934, 0.9773], ["N", "2i", 0.1533, 0.1009, 0.8047], ["N", "2i", 0.2754, 0.1299, 0.197], ["N", "2i", 0.4054, 0.7317, 0.0683], ["N", "2i", 0.4384, 0.9009, 0.6546], ["H", "2i", 0.0664, 0.4974, 0.1562], ["H", "2i", 0.069, 0.6519, 0.7212], ["H", "2i", 0.2275, 0.4348, 0.9586], ["H", "2i", 0.263, 0.2731, 0.4302], ["H", "2i", 0.2783, 0.6001, 0.5559], ["H", "2i", 0.3583, 0.5655, 0.8217], ["H", "2i", 0.3164, 0.9405, 0.6425], ["H", "2i", 0.3987, 0.4264, 0.309], ["H", "2i", 0.4105, 0.7291, 0.4185], ["H", "2i", 0.4325, 0.2177, 0.8896]], "relaxed_in": "r²SCAN+rVV10", "before_relaxation": {"source": "a measured one from the Crystallography Open Database", "space_group": "P-1", "cell": {"a": 7.296, "b": 7.942, "c": 8.208, "alpha": 97.64, "beta": 103.33, "gamma": 111.76}, "sites": [["Ni", "1a", 0, 0, 0], ["C", "2i", 0.0848, 0.6273, 0.852], ["C", "2i", 0.2753, 0.582, 0.9203], ["C", "2i", 0.306, 0.8526, 0.0831], ["C", "2i", 0.3745, 0.2878, 0.352], ["C", "2i", 0.3873, 0.0324, 0.2128], ["C", "2i", 0.4195, 0.7228, 0.5525], ["N", "2i", 0.0198, 0.7927, 0.4108], ["N", "2i", 0.0651, 0.1583, 0.6991], ["N", "2i", 0.1227, 0.7987, 0.9767], ["N", "2i", 0.1537, 0.1094, 0.8136], ["N", "2i", 0.2745, 0.1265, 0.2009], ["N", "2i", 0.4064, 0.7407, 0.07], ["N", "2i", 0.4367, 0.8978, 0.6554], ["H", "2i", 0.0452, 0.477, 0.1524], ["H", "2i", 0.0745, 0.6492, 0.7349], ["H", "2i", 0.2335, 0.462, 0.9552], ["H", "2i", 0.2851, 0.2787, 0.4277], ["H", "2i", 0.2968, 0.6143, 0.554], ["H", "2i", 0.3471, 0.5768, 0.8323], ["H", "2i", 0.3471, 0.9479, 0.6341], ["H", "2i", 0.4036, 0.4065, 0.3153], ["H", "2i", 0.4113, 0.7291, 0.4315], ["H", "2i", 0.4721, 0.2405, 0.8615]]}}, "values": {"formation_energy_eV_per_atom": -0.011, "energy_above_hull_meV_per_atom": 217, "cohesive_energy_eV_per_atom": 4.51, "band_gap_eV": 2.16, "gap_is_direct": true, "least_direct_gap_eV": 2.16, "density_g_per_cm3": 1.78, "volume_Å3_per_atom": 8.32, "magnetic_order": "ferromagnetic", "kind_of_order_is_decided_in_this_method": false, "net_moment_μB_per_formula_unit": 2.0, "covalent_groups_of_non_metals_per_formula_unit": {"C6H10N4": 2, "N3": 2}, "dimensions_of_bonding": 0, "is_polar": false, "nearest_neighbours_Å": {"N–H": 1.01, "C–H": 1.09, "N–N": 1.16, "C–N": 1.3, "Ni–N": 2.05}, "neighbours": {"Ni": "6 N (2 at 2.05, 2 at 2.07 and 2 at 2.16 Å) [NiN₆ octahedron, angles 80 to 100°]", "C1, C2, C4 and C6": "2 H at 1.09 to 1.10 Å (107 to 108° apart), 1 N at 1.46 to 1.47 Å and 1 C at 1.55 to 1.56 Å (N–C–C 102 to 105°)", "C3 and C5": "2 N at 1.30 to 1.34 Å and 1 C at 1.47 Å", "N1": "1 N at 1.16 Å", "N2": "2 N at 1.16 and 1.19 Å (179° apart)", "N3 and N5": "2 C (1 at 1.30 and 1 at 1.47 Å) (107° apart) and 1 Ni at 2.05 to 2.07 Å", "N4": "1 N at 1.19 Å and 1 Ni at 2.16 Å (N–N–Ni 118°)", "N6 and N7": "1 H at 1.01 to 1.03 Å and 2 C at 1.34 to 1.47 Å (C–N–C 108 to 109°)", "H1, H2, H3, H4, H5, H6, H8 and H9": "1 C at 1.09 to 1.10 Å", "H7": "1 N at 1.01 Å, facing 1 N at 2.28 Å (N–H···N 121°)", "H10": "1 N at 1.03 Å, facing 1 N at 1.78 Å (N–H···N 172°)"}, "lowest_mixture_of_other_formulas": [{"formula": "C3H6N6", "space_group": "P2_1/c", "share_of_atoms": 0.585, "formation_energy_eV_per_atom": -0.23}, {"formula": "NH3", "space_group": "P2_13", "share_of_atoms": 0.255, "formation_energy_eV_per_atom": -0.365, "structure_is_from": "the Materials Project"}, {"formula": "C", "share_of_atoms": 0.138}, {"formula": "Ni", "share_of_atoms": 0.021}], "energy_above_that_mixture_meV_per_atom": 217}, "measured": ["Measured at 173 K: a = 7.296 Å, b = 7.942 Å, c = 8.208 Å, α = 97.64°, β = 103.33° and γ = 111.76° (Acta Crystallographica E, 2004; COD 2203139). The relaxed volume is 6.2% smaller. In the measured cell, the relaxed fractional coordinates put every atom but H within 0.10 Å of its measured place, and every H within 0.42 Å. A measured place of H is often rough, above all where it was found with X-rays, which hardly see H and put it too near the atom that it is bonded to.", "Measured: volume 8.87 Å³/atom (173 K, diffraction)."], "notes_on_the_results": {"notes": ["DFT reaches this structure both by itself and after a learned potential has taken the relaxation's first steps. No distortion of lower symmetry was looked for, except any that an order of spins or orbitals brings, so the crystal may be unstable against one.", "Another state ties with parallel spins, which are shown by convention.", "Its volume ends 6% smaller than in the measured structure from which it began. The calculation leaves out thermal and zero-point expansion.", "The strongest bonds, judged by their lengths, form separate NiC₁₂N₁₄H₂₀ groups, and the shortest contact between those is N–H at 1.78 Å. Between atoms other than H it is N–N at 2.81 Å.", "The formation energy is relative to ferromagnetic fcc Ni, graphite, N₂ molecules and H₂ molecules.", "The magnetic order is undecided, since the lowest states are too close to rank with confidence. The spins lie 7.1 Å or more apart and hardly couple, so they would be paramagnetic at all but the lowest temperatures.", "The gap depends on the order: in r²SCAN+rVV10 and on the same k-points, another state, with opposed spins and no net moment, has a gap that is 0.09 eV wider.", "The band gap is direct, at the zone-boundary point k = (0.5, 0, −0.5). Both edges of the gap belong to the majority spin. Here k is in the reciprocal axes of the conventional cell."]}, "run_times": {"relaxation_and_ground_state": ["The learned potential PET-OMat, first guess at the structure, which DFT may not use (47 atoms): 22 s on 4 vCPUs (Intel Xeon).", "r²SCAN+rVV10 single point, 19 runs: from 4 s (47 atoms, 18 k-points, light settings) to 39 s (47 atoms, 112 k-points, spin-polarised) on 16 vCPUs (Intel Xeon), summing to 4.0 min.", "r²SCAN+rVV10 relaxation, 5 runs (spin-polarised): from 17 s (47 atoms, 36 k-points, 2 steps) to 53 s (94 atoms, 56 k-points, 2 steps) on 16 vCPUs (Intel Xeon), summing to 2.9 min.", "r²SCAN+rVV10 single point with band energies, 3 runs (47 atoms, 112 k-points, spin-polarised): from 39 s (bands at 45 k-points) to 72 s (bands at 126 k-points) on 16 vCPUs (Intel Xeon), summing to 2.8 min.", "Together these used 2.6 vCPU-hours."]}}